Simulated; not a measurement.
{"formula": "BiGa2O2(AsO4)", "space_group": "C2/c", "property": "large polarons", "method": {"name": "r²SCAN, by Fröhlich's model and Feynman's solution of it, from the band masses, the Born charges and the vibrations at Γ", "program": "dft", "known_error": "In our tests on six simple semiconductors and halides, the electrons' coupling lay within 20% of the value that follows from measurements in five (listed by Devreese, arXiv:cond-mat/0004497) and was half of it in CuCl (whose measured phonon we took from memory), and holes, edges of d or f bands and compounds of Pb, Bi or Po weren't tested."}, "notes": ["Spin–orbit coupling is left out. Where an edge is made of the levels of Bi or As, other than s levels, it can change that carrier's mass severalfold, and the other values change with the mass.", "Masses are in electron masses, at the polar phonons' energy from each band edge, and α is the Fröhlich coupling. The model leaves out short-range forces, which can trap a carrier whatever its α.", "Here k is in the reciprocal vectors of the cell that is given.", "The remaining notes are on the crystal's structure and ground state.", "With spin–orbit coupling a gap in r²SCAN is usually too narrow, so it needn't be nearer the real one than the gap without."], "caution": "Some of these results are doubtful; see the notes after them.", "values": {"electron_frohlich_coupling": null, "electron_polaron_binding_meV": null, "electron_polaron_mass_m_e": null, "hole_frohlich_coupling": null, "hole_polaron_binding_meV": null, "hole_polaron_mass_m_e": null, "mean_longitudinal_polar_phonon_meV": null}, "structure": {"cell": {"a": 10.333, "b": 9.871, "c": 5.638, "beta": 103.35}, "sites": [["Bi", "4e", 0, 0.1662, 0.25], ["Ga", "8f", 0.2225, 0.1014, 0.7994], ["As", "4e", 0, 0.6431, 0.25], ["O", "8f", 0.1095, 0.2414, 0.6458], ["O", "8f", 0.1116, 0.3281, 0.1025], ["O", "8f", 0.1661, 0.0193, 0.0472]], "relaxed_in": "r²SCAN", "starting_structure": "a calculated one from the Alexandria database"}, "ground_state": {"method": "r²SCAN", "program": "dft", "energy_above_hull_meV_per_atom": 70, "magnetic_order": "none"}, "notes_on_the_results": {"notes": ["A vibration at Γ is imaginary, at 49i cm⁻¹, so the crystal would distort. That vibration's kinetic energy is 43% As and 40% Bi.", "ε∞ is 4.21. What follows is for the undistorted crystal, and leaves out any vibration that stays imaginary with the long wave's own field. By the others, 1/ε∞ − 1/ε₀, as a mean over directions, is 0.221. The longitudinal polar modes that screen most lie between 7 and 96 meV. One mean stands for them only roughly. Of all this, only ε∞ counts as a value.", "Electrons, at the zone-boundary point k = (1, 0, 0): the conductivity mass is 0.53, and α uses ⟨√m⟩² = 0.54. Summed over the polar modes, α is 3.64, and with a mean phonon of 35 meV the length √(ħ/2mω) is 14.2 Å. The polaron is bound by 133 meV, and its mass is 1.2. None of these numbers for the electrons counts as a value, since the crystal would distort.", "Holes, at the zone-boundary point k = (1, 0, 0): the conductivity mass is 3.0, and α uses ⟨√m⟩² = 3.9. Summed over the polar modes, α is 9.67, and with a mean phonon of 35 meV the length √(ħ/2mω) is 5.2 Å. The polaron is bound by 454 meV, and its mass is 600. With the band's anisotropy, the coupling is taken to add to the polaron's mass as α = 11.16 would in a round band. By direction and band, the masses run from about 2.0 to 19 or more, so one mass stands for them only roughly. The polaron's binding and mass are unsure, since so strongly coupled a carrier may well trap itself and hop, which a large polaron's model doesn't describe. None of these numbers for the holes counts as a value, since the crystal would distort.", "The remaining notes are on the crystal's structure and ground state.", "Without spin–orbit coupling, a wide gap in r²SCAN of an oxide of Bi is typically within about 10% of the measured edge of absorption."]}, "run_times": {"this_property": ["r²SCAN DFPT Γ-point phonons, permittivity and Born charges with their ground state (20 atoms, 60 k-points, further k-points of its own for the field's response): 2.3 min on 16 vCPUs (Intel Xeon).", "r²SCAN single point with band energies (20 atoms, 36 k-points, bands at 105 k-points): 25 s on 16 vCPUs (Intel Xeon).", "Together these used 43 vCPU-minutes."]}}